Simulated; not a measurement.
{"material": "YGa₂ on InAlAs₂(001)", "family": "metallic compounds on III–V and II–VI semiconductors", "design": {"semiconductor": "InAlAs2", "face": "(001)", "contact": "YGa2"}, "name": "YGa₂ on InAlAs₂(001)", "semiconductor": "InAlAs2", "semiconductor_face": "(001)", "contact": "YGa2", "contact_structure": "relaxed from COD 1523117", "contact_space_group": "P6/mmm", "spin": "none, so any magnetic order is left out", "terminating_element": null, "segregated_element": null, "method": "Periodic cells of alternating semiconductor and contact, each with two interfaces and its own orientation of the contact, which takes the strain. The learned potential PET-MAD chose each cell's endings and arrangement. Our DFT code then relaxed all but the semiconductor's middle in r²SCAN (PAW, 480 eV). A barrier joins r²SCAN's Fermi level to the bulk's HSE06 band edges through the electrostatic potential in that middle, with spin–orbit coupling in the valence edge. It and the interface energy are means of the cell's two interfaces. The interface energy is against the bulk semiconductor and the strained contact, whose strain energy is the learned potential's, at the chemical potentials given, which are in the middle of any range that is left free, and against the pure element for any added atoms. That with no reservoir has each cell at the potentials that favour it least, of those that the two crystals allow with the difference between the two mixed elements held as given. A relaxation has settled once its forces are under 0.12 eV/Å and the next step promises under 0.03 eV, or once they are under 0.35 eV/Å and two steps have gained under 0.03 eV.", "check_against_measurements": {"summary": "This method failed its comparison with measurements on such contacts. Against 47 published barriers of cleanly laid contacts on III–V crystals, nearly all pure metals and two on an antimony-covered face, it was 0.30 eV off (root mean square), and 0.19 eV too low on average. The difference between two contacts on one crystal was 0.22 eV off, which is worse than the 0.17 eV of predicting none, though the difference between two semiconductors under one metal did beat that. These compounds, the ordered alloys and interface energies are unchecked. So these values are this method's, and aren't known to be a real contact's.", "properties": {}}, "notes": ["arsenic's chemical potential is against its layers as r²SCAN relaxed them, which lie much further apart than in grey arsenic", "every interface is clean and at 0 K; the search lets the outer 3 to 4 Å of each crystal mix, which for a reactive metal can take up most or all of the contact, as that may be only 11 Å thick", "the search is short and can miss the lowest arrangement, and the barriers have no image lowering or band bending", "the k-mesh is shifted to leave out the zone's centre, so states at a band's very edge aren't sampled; a negative barrier means that the Fermi level lies in the band, and its size is rough", "VASP supplied the band edges' small steps from the k-mesh to the true extrema, and the spin–orbit shift", "the two mixed elements' chemical potentials differ as the energies of formation of InAs and AlAs do, or as nearly as the contact allows", "InAlAs₂ is an ordered crystal, which stands for the alloy with equal parts"], "caution": "Some of these results are doubtful; see the notes after them.", "electron_barrier_eV": 0.14, "hole_barrier_eV": 1.22, "hse06_band_gap_eV": 1.36, "interface_energy_J_per_m2": 0.03, "interface_energy_with_no_reservoir_J_per_m2": 0.95, "values_are": "means over the cells", "cells_without_a_result": 0, "barrier_standard_error_eV": 0.18, "barrier_standard_error_is": "from the difference between a cell's two interfaces", "chemical_potentials_against_the_elements_eV": {"In": -0.37, "Al": -0.85, "As": -0.37, "Y": -1.18, "Ga": -0.59}, "cells": [{"contact_face": "(10-10)", "contact_strains_percent": [0.4, -0.5], "area_angstrom2": 69.1, "formula": "Al16As36Ga31In16Y20", "electron_barrier_eV": 0.07, "hole_barrier_eV": 1.29, "interface_energy_J_per_m2": 0.01, "rough_electron_barriers_at_the_semiconductors_upper_and_lower_faces_from_the_field_in_its_middle_eV": [-0.21, 0.36], "k_mesh": [4, 4, 1], "largest_force_eV_per_angstrom": 0.047, "relaxation_settled": true, "thickest_mixed_layer_angstrom": 0.9, "contact_atoms": 51, "contact_atoms_over_3.6_angstrom_from_the_semiconductors": 32, "structure_from_the_learned_potential": {"lattice_angstrom": [[8.311, 0.0, 0.0], [0.0, 8.311, 0.0], [-0.135, -4.179, 40.552]], "species": ["Ga", "Ga", "Ga", "Ga", "Ga", "Ga", "Ga", "Y", "Y", "Y", "Y", "As", "As", "As", "As", "In", "In", "In", "In", "As", "As", "As", "As", "Al", "Al", "Al", "Al", "As", "As", "As", "As", "In", "In", "In", "In", "As", "As", "As", "As", "Al", "Al", "Al", "Al", "As", "As", "As", "As", "In", "In", "In", "In", "As", "As", "As", "As", "Al", "Al", "Al", "Al", "As", "As", "As", "As", "In", "In", "In", "In", "As", "As", "As", "As", "Al", "Al", "Al", "Al", "As", "As", "As", "As", "Y", "Y", "Y", "Y", "Ga", "Ga", "Ga", "Ga", "Ga", "Ga", "Ga", "Ga", "Y", "Y", "Y", "Y", "Ga", "Ga", "Ga", "Ga", "Ga", "Ga", "Ga", "Ga", "Y", "Y", "Y", "Y", "Ga", "Ga", "Ga", "Ga", "Ga", "Ga", "Ga", "Ga", "Y", "Y", "Y", "Y"], "cartesian_positions_angstrom": [[1.805, 6.253, -15.41], [1.806, 2.057, -15.412], [6.136, 6.497, -15.292], [6.134, 1.818, -15.296], [6.33, 4.157, -14.414], [2.294, 4.155, -14.32], [2.406, 8.311, -14.292], [4.166, 6.187, -13.11], [4.166, 2.128, -13.11], [8.238, 6.189, -13.098], [8.238, 2.133, -13.1], [6.208, 8.316, -12.616], [6.145, 4.162, -11.912], [1.93, 0.009, -11.846], [1.946, 4.165, -11.842], [6.254, 1.756, -10.33], [6.251, 6.572, -10.332], [2.089, 6.258, -10.087], [2.089, 2.075, -10.086], [4.243, 6.253, -8.647], [4.243, 2.068, -8.646], [8.249, 6.252, -8.636], [8.251, 2.074, -8.634], [0.001, 0.007, -7.235], [-0.02, 4.164, -7.263], [4.16, 8.316, -7.238], [4.189, 4.162, -7.27], [6.235, 0.001, -5.914], [6.238, 4.157, -5.918], [2.081, 0.0, -5.92], [2.086, 4.157, -5.958], [6.233, 6.233, -4.298], [6.233, 2.078, -4.298], [2.078, 6.233, -4.298], [2.078, 2.078, -4.298], [0.0, 6.233, -2.695], [0.0, 2.078, -2.695], [4.156, 6.233, -2.695], [4.156, 2.078, -2.695], [0.0, 0.0, -1.348], [0.0, 4.156, -1.348], [4.156, 8.311, -1.348], [4.156, 4.156, -1.348], [6.233, 0.0, 0.0], [6.233, 4.156, 0.0], [2.078, 0.0, 0.0], [2.078, 4.156, 0.0], [6.233, 6.233, 1.603], [6.233, 2.078, 1.603], [2.078, 6.233, 1.603], [2.078, 2.078, 1.603], [0.0, 6.233, 3.206], [0.0, 2.078, 3.206], [4.156, 6.233, 3.206], [4.156, 2.078, 3.206], [0.0, 0.0, 4.554], [0.0, 4.156, 4.554], [4.156, 8.311, 4.554], [4.156, 4.156, 4.554], [6.233, -0.006, 5.932], [6.233, 4.151, 5.932], [2.077, -0.006, 5.932], [2.077, 4.15, 5.931], [2.068, 6.228, 7.5], [6.224, 6.228, 7.5], [2.068, 2.073, 7.499], [6.224, 2.072, 7.499], [4.145, 6.216, 9.145], [4.145, 2.06, 9.144], [8.3, 2.06, 9.145], [8.301, 6.215, 9.145], [4.174, 8.293, 10.47], [0.018, 8.293, 10.47], [4.173, 4.138, 10.47], [0.017, 4.137, 10.47], [2.077, 8.298, 11.935], [2.076, 4.142, 11.935], [6.233, 8.298, 11.935], [6.232, 4.142, 11.935], [8.177, 6.218, 13.232], [4.02, 6.217, 13.234], [4.019, 2.063, 13.234], [8.177, 2.062, 13.232], [1.682, 4.139, 14.41], [5.836, 4.139, 14.41], [1.681, 8.295, 14.409], [5.833, 8.295, 14.407], [6.352, 6.219, 15.553], [2.194, 6.218, 15.558], [6.351, 2.06, 15.553], [2.193, 2.061, 15.558], [8.172, 8.294, 16.747], [8.171, 4.139, 16.745], [4.013, 8.295, 16.748], [4.013, 4.139, 16.747], [1.747, 6.216, 17.946], [1.747, 2.058, 17.946], [5.906, 6.215, 17.939], [5.905, 2.059, 17.939], [2.118, 8.293, 19.144], [2.113, 4.137, 19.138], [6.266, 8.293, 19.135], [6.266, 4.137, 19.129], [8.16, 2.059, 20.355], [8.161, 6.212, 20.354], [4.016, 2.064, 20.356], [4.016, 6.208, 20.355], [1.766, 8.291, 21.543], [1.759, 4.134, 21.536], [5.954, 8.291, 21.541], [5.962, 4.135, 21.526], [2.1, 2.058, 22.748], [2.1, 6.213, 22.747], [6.207, 2.059, 22.794], [6.207, 6.212, 22.792], [8.141, 4.134, 23.896], [8.153, 8.29, 23.912], [4.024, 4.133, 23.871], [4.059, 8.289, 23.928]]}, "structure_relaxed_in_r2scan": {"lattice_angstrom": [[8.311, 0.0, 0.0], [0.0, 8.311, 0.0], [-0.18, -4.159, 40.562]], "species": ["Ga", "Ga", "Ga", "Ga", "Ga", "Ga", "Ga", "Y", "Y", "Y", "Y", "As", "As", "As", "As", "In", "In", "In", "In", "As", "As", "As", "As", "Al", "Al", "Al", "Al", "As", "As", "As", "As", "In", "In", "In", "In", "As", "As", "As", "As", "Al", "Al", "Al", "Al", "As", "As", "As", "As", "In", "In", "In", "In", "As", "As", "As", "As", "Al", "Al", "Al", "Al", "As", "As", "As", "As", "In", "In", "In", "In", "As", "As", "As", "As", "Al", "Al", "Al", "Al", "As", "As", "As", "As", "Y", "Y", "Y", "Y", "Ga", "Ga", "Ga", "Ga", "Ga", "Ga", "Ga", "Ga", "Y", "Y", "Y", "Y", "Ga", "Ga", "Ga", "Ga", "Ga", "Ga", "Ga", "Ga", "Y", "Y", "Y", "Y", "Ga", "Ga", "Ga", "Ga", "Ga", "Ga", "Ga", "Ga", "Y", "Y", "Y", "Y"], "cartesian_positions_angstrom": [[2.24, 6.242, -15.351], [2.242, 2.068, -15.351], [6.339, 6.268, -15.402], [6.34, 2.042, -15.402], [5.983, 4.155, -14.257], [1.772, 4.155, -14.2], [1.784, 8.311, -14.224], [4.153, 6.168, -13.03], [4.153, 2.143, -13.029], [8.192, 6.196, -13.054], [8.192, 2.114, -13.054], [6.095, 8.311, -13.887], [6.279, 4.154, -11.835], [2.156, 0.0, -11.774], [2.184, 4.156, -11.754], [6.214, 1.532, -10.449], [6.213, 6.776, -10.449], [2.071, 6.24, -10.004], [2.071, 2.072, -10.003], [4.274, 6.243, -8.608], [4.275, 2.069, -8.609], [8.177, 6.242, -8.621], [8.177, 2.07, -8.621], [0.001, 0.0, -7.251], [-0.022, 4.156, -7.273], [4.15, 8.311, -7.241], [4.184, 4.156, -7.264], [6.233, -0.0, -5.885], [6.238, 4.156, -5.884], [2.074, -0.0, -5.892], [2.079, 4.155, -5.924], [6.233, 6.233, -4.298], [6.233, 2.078, -4.298], [2.078, 6.233, -4.298], [2.078, 2.078, -4.298], [0.0, 6.233, -2.695], [0.0, 2.078, -2.695], [4.156, 6.233, -2.695], [4.156, 2.078, -2.695], [0.0, 0.0, -1.348], [0.0, 4.156, -1.348], [4.156, 8.311, -1.348], [4.156, 4.156, -1.348], [6.233, 0.0, 0.0], [6.233, 4.156, 0.0], [2.078, 0.0, 0.0], [2.078, 4.156, 0.0], [6.233, 6.233, 1.603], [6.233, 2.078, 1.603], [2.078, 6.233, 1.603], [2.078, 2.078, 1.603], [0.0, 6.233, 3.206], [0.0, 2.078, 3.206], [4.156, 6.233, 3.206], [4.156, 2.078, 3.206], [0.0, 0.0, 4.554], [0.0, 4.156, 4.554], [4.156, 8.311, 4.554], [4.156, 4.156, 4.554], [6.234, -0.001, 5.916], [6.234, 4.155, 5.918], [2.078, -0.001, 5.917], [2.078, 4.155, 5.916], [2.072, 6.233, 7.516], [6.227, 6.234, 7.517], [2.072, 2.077, 7.516], [6.227, 2.076, 7.516], [4.149, 6.233, 9.136], [4.149, 2.076, 9.136], [8.305, 2.075, 9.135], [8.305, 6.233, 9.135], [4.178, 8.31, 10.497], [0.026, 8.31, 10.497], [4.181, 4.154, 10.494], [0.022, 4.154, 10.492], [2.068, 8.309, 11.933], [2.062, 4.153, 11.935], [6.22, 8.309, 11.937], [6.224, 4.153, 11.928], [8.067, 6.23, 13.262], [3.91, 6.23, 13.265], [3.91, 2.073, 13.265], [8.067, 2.073, 13.262], [1.575, 4.152, 14.384], [5.735, 4.152, 14.388], [1.572, 8.307, 14.389], [5.731, 8.307, 14.382], [6.217, 6.23, 15.539], [2.06, 6.23, 15.542], [6.217, 2.073, 15.539], [2.06, 2.073, 15.542], [8.079, 8.307, 16.761], [8.078, 4.151, 16.755], [3.921, 8.307, 16.759], [3.923, 4.151, 16.754], [1.822, 6.23, 17.949], [1.822, 2.072, 17.949], [5.981, 6.232, 17.943], [5.981, 2.07, 17.943], [1.862, 8.307, 19.167], [1.838, 4.151, 19.163], [6.0, 8.307, 19.163], [6.018, 4.151, 19.142], [8.083, 2.076, 20.381], [8.083, 6.226, 20.381], [3.921, 2.072, 20.372], [3.922, 6.23, 20.372], [1.842, 8.306, 21.581], [1.856, 4.151, 21.569], [5.98, 8.307, 21.569], [5.986, 4.151, 21.542], [1.858, 2.076, 22.799], [1.858, 6.225, 22.799], [6.0, 2.084, 22.758], [6.001, 6.218, 22.759], [8.081, 4.151, 23.96], [8.095, 8.307, 23.975], [3.995, 4.151, 23.995], [3.939, 8.307, 23.983]]}}, {"contact_face": "(10-10)", "contact_strains_percent": [0.4, -0.5], "area_angstrom2": 86.3, "formula": "Al20As45Ga40In20Y28", "electron_barrier_eV": 0.21, "hole_barrier_eV": 1.15, "interface_energy_J_per_m2": 0.06, "rough_electron_barriers_at_the_semiconductors_upper_and_lower_faces_from_the_field_in_its_middle_eV": [-0.03, 0.45], "k_mesh": [4, 4, 1], "largest_force_eV_per_angstrom": 0.097, "relaxation_settled": true, "thickest_mixed_layer_angstrom": 2.0, "contact_atoms": 68, "contact_atoms_over_3.6_angstrom_from_the_semiconductors": 47, "structure_from_the_learned_potential": {"lattice_angstrom": [[4.156, 8.311, 0.0], [-8.311, 4.156, 0.0], [2.726, -1.323, 42.1]], "species": ["Ga", "Ga", "Ga", "Ga", "Ga", "Ga", "Ga", "Ga", "Ga", "Ga", "Y", "Y", "Y", "Y", "Y", "As", "As", "As", "As", "As", "In", "Y", "In", "In", "In", "In", "As", "As", "As", "As", "As", "Al", "Al", "Al", "Al", "Al", "As", "As", "As", "As", "As", "In", "In", "In", "In", "In", "As", "As", "As", "As", "As", "Al", "Al", "Al", "Al", "Al", "As", "As", "As", "As", "As", "In", "In", "In", "In", "In", "As", "As", "As", "As", "As", "Al", "Al", "Al", "Al", "Al", "As", "As", "As", "As", "As", "In", "In", "In", "In", "In", "As", "As", "As", "As", "As", "Al", "Al", "Al", "Al", "Y", "As", "As", "As", "Y", "As", "Al", "As", "Y", "Y", "Y", "Y", "Y", "Ga", "Ga", "Ga", "Ga", "Ga", "Ga", "Ga", "Ga", "Ga", "Ga", "Y", "Y", "Y", "Y", "Y", "Ga", "Ga", "Ga", "Ga", "Ga", "Ga", "Ga", "Ga", "Ga", "Ga", "Y", "Y", "Y", "Y", "Y", "Ga", "Ga", "Ga", "Ga", "Ga", "Ga", "Ga", "Ga", "Ga", "Ga", "Y", "Y", "Y", "Y", "Y"], "cartesian_positions_angstrom": [[0.976, 3.052, -15.972], [1.785, 8.868, -15.955], [-1.509, 6.456, -15.962], [-4.836, 3.943, -15.934], [-4.032, 9.665, -15.911], [0.154, 5.053, -14.891], [-3.158, 2.563, -14.845], [-5.571, 5.989, -14.826], [3.358, 7.448, -14.774], [-2.31, 8.404, -14.715], [-2.904, 5.273, -13.566], [-2.19, 11.15, -13.546], [-0.5, 1.957, -13.514], [0.341, 7.762, -13.445], [-5.495, 8.633, -13.363], [-0.12, 4.77, -12.537], [-6.06, 5.586, -12.447], [-3.437, 2.263, -12.438], [3.176, 7.368, -12.325], [-2.691, 8.001, -12.281], [-2.553, 10.266, -10.6], [-4.596, 4.129, -10.497], [-1.975, 5.811, -10.389], [-6.108, 7.144, -10.192], [2.12, 5.841, -10.225], [-1.988, 2.744, -9.986], [0.164, 2.082, -8.716], [0.002, 6.277, -8.721], [-4.092, 6.236, -8.615], [-0.143, 10.381, -8.643], [-4.177, 10.332, -8.548], [-4.179, 4.122, -7.181], [-4.136, 8.294, -7.188], [0.024, -0.008, -7.299], [0.023, 4.17, -7.298], [0.01, 8.334, -7.292], [-6.259, 4.163, -5.89], [-6.242, 8.305, -5.904], [2.092, 8.324, -5.952], [-2.054, 4.158, -5.935], [-2.041, 8.301, -5.904], [-2.078, 10.389, -4.298], [-6.233, 6.233, -4.298], [2.078, 6.233, -4.298], [-2.078, 2.078, -4.298], [-2.078, 6.233, -4.298], [-4.156, 2.078, -2.695], [-4.156, 6.233, -2.695], [-4.156, 10.389, -2.695], [0.0, 2.078, -2.695], [0.0, 6.233, -2.695], [-4.156, 4.156, -1.348], [-4.156, 8.311, -1.348], [0.0, 0.0, -1.348], [0.0, 4.156, -1.348], [0.0, 8.311, -1.348], [-6.233, 4.156, 0.0], [-6.233, 8.311, 0.0], [2.078, 8.311, 0.0], [-2.078, 4.156, 0.0], [-2.078, 8.311, 0.0], [-2.078, 10.389, 1.603], [-6.233, 6.233, 1.603], [2.078, 6.233, 1.603], [-2.078, 2.078, 1.603], [-2.078, 6.233, 1.603], [-4.156, 2.078, 3.206], [-4.156, 6.233, 3.206], [-4.156, 10.389, 3.206], [0.0, 2.078, 3.206], [0.0, 6.233, 3.206], [-4.156, 4.156, 4.554], [-4.156, 8.311, 4.554], [0.0, 0.0, 4.554], [0.0, 4.156, 4.554], [0.0, 8.311, 4.554], [-6.219, 4.121, 5.921], [-6.236, 8.257, 5.91], [2.069, 8.255, 5.911], [-2.086, 4.239, 5.91], [-2.077, 8.325, 5.95], [-2.144, 2.102, 7.355], [-6.262, 6.18, 7.508], [2.026, 6.156, 7.508], [-2.075, 10.395, 7.561], [-2.061, 6.276, 7.589], [-0.154, 1.998, 9.013], [-4.189, 10.175, 9.115], [-4.084, 2.35, 9.118], [0.021, 6.228, 9.197], [-4.132, 6.299, 9.409], [0.11, 8.512, 10.193], [4.009, 8.156, 10.228], [-3.786, 8.434, 10.834], [-4.221, 4.187, 10.831], [-6.6, 6.617, 10.884], [2.041, 8.119, 11.802], [-6.536, 3.94, 11.806], [-1.595, 8.511, 11.952], [-0.045, 6.075, 12.037], [-5.619, 8.374, 12.778], [-0.493, 1.409, 12.77], [-2.637, 4.494, 12.803], [0.472, 9.738, 14.058], [-2.831, 7.301, 14.202], [3.052, 6.601, 14.258], [-6.113, 4.849, 14.416], [-0.2, 3.837, 14.446], [0.062, 6.777, 15.047], [-2.417, 10.183, 15.153], [-3.316, 4.238, 15.246], [-0.751, 1.002, 15.289], [-5.676, 7.721, 15.38], [-1.029, 8.571, 16.445], [-4.228, 6.133, 16.536], [1.47, 5.369, 16.542], [-1.884, 2.758, 16.557], [-3.514, 11.873, 16.6], [-4.863, 3.113, 17.691], [0.964, 2.312, 17.73], [-1.46, 5.624, 17.72], [-3.969, 8.99, 17.72], [1.793, 8.135, 17.69], [-3.733, 11.782, 18.992], [-2.094, 2.611, 18.953], [-4.551, 5.938, 18.929], [1.312, 5.144, 18.949], [-1.192, 8.445, 18.894], [-2.198, 10.289, 20.134], [-0.561, 1.177, 20.163], [-3.031, 4.492, 20.135], [-5.501, 7.82, 20.132], [0.3, 6.996, 20.142], [0.563, 9.788, 21.362], [-6.087, 4.807, 21.335], [-0.262, 3.982, 21.338], [-2.741, 7.287, 21.336], [3.072, 6.463, 21.362], [-2.458, 10.099, 22.542], [-0.822, 0.958, 22.562], [-3.323, 4.267, 22.533], [-5.791, 7.612, 22.537], [0.03, 6.8, 22.534], [-0.946, 8.648, 23.783], [-3.432, 11.974, 23.75], [-1.785, 2.838, 23.753], [-4.263, 6.145, 23.734], [1.552, 5.347, 23.738], [1.804, 8.152, 24.955], [-4.835, 3.129, 24.972], [0.995, 2.332, 24.912], [-1.485, 5.635, 24.872], [-3.99, 8.952, 24.884]]}, "structure_relaxed_in_r2scan": {"lattice_angstrom": [[4.156, 8.311, 0.0], [-8.311, 4.156, 0.0], [2.75, -1.396, 42.093]], "species": ["Ga", "Ga", "Ga", "Ga", "Ga", "Ga", "Ga", "Ga", "Ga", "Ga", "Y", "Y", "Y", "Y", "Y", "As", "As", "As", "As", "As", "In", "Y", "In", "In", "In", "In", "As", "As", "As", "As", "As", "Al", "Al", "Al", "Al", "Al", "As", "As", "As", "As", "As", "In", "In", "In", "In", "In", "As", "As", "As", "As", "As", "Al", "Al", "Al", "Al", "Al", "As", "As", "As", "As", "As", "In", "In", "In", "In", "In", "As", "As", "As", "As", "As", "Al", "Al", "Al", "Al", "Al", "As", "As", "As", "As", "As", "In", "In", "In", "In", "In", "As", "As", "As", "As", "As", "Al", "Al", "Al", "Al", "Y", "As", "As", "As", "Y", "As", "Al", "As", "Y", "Y", "Y", "Y", "Y", "Ga", "Ga", "Ga", "Ga", "Ga", "Ga", "Ga", "Ga", "Ga", "Ga", "Y", "Y", "Y", "Y", "Y", "Ga", "Ga", "Ga", "Ga", "Ga", "Ga", "Ga", "Ga", "Ga", "Ga", "Y", "Y", "Y", "Y", "Y", "Ga", "Ga", "Ga", "Ga", "Ga", "Ga", "Ga", "Ga", "Ga", "Ga", "Y", "Y", "Y", "Y", "Y"], "cartesian_positions_angstrom": [[1.089, 3.226, -15.988], [1.914, 9.03, -15.97], [-1.384, 6.604, -15.969], [-4.73, 4.083, -15.963], [-3.891, 9.882, -15.951], [0.033, 5.038, -14.87], [-3.288, 2.549, -14.863], [-5.706, 5.946, -14.827], [3.26, 7.448, -14.765], [-2.439, 8.398, -14.772], [-2.904, 5.365, -13.543], [-2.158, 11.198, -13.519], [-0.49, 2.066, -13.514], [0.348, 7.869, -13.472], [-5.456, 8.686, -13.395], [-0.043, 4.864, -12.488], [-6.025, 5.658, -12.421], [-3.355, 2.398, -12.45], [3.224, 7.458, -12.315], [-2.552, 8.143, -12.326], [-2.51, 10.323, -10.563], [-4.528, 4.18, -10.495], [-1.988, 5.812, -10.469], [-6.072, 7.211, -10.173], [2.095, 5.913, -10.271], [-1.96, 2.82, -9.816], [0.212, 2.05, -8.668], [-0.03, 6.285, -8.731], [-4.097, 6.236, -8.564], [-0.169, 10.374, -8.603], [-4.195, 10.339, -8.559], [-4.198, 4.118, -7.176], [-4.136, 8.297, -7.201], [0.027, -0.022, -7.287], [0.029, 4.178, -7.324], [-0.001, 8.32, -7.301], [-6.264, 4.156, -5.863], [-6.244, 8.314, -5.896], [2.083, 8.319, -5.942], [-2.051, 4.156, -5.927], [-2.047, 8.302, -5.889], [-2.078, 10.389, -4.298], [-6.233, 6.233, -4.298], [2.078, 6.233, -4.298], [-2.078, 2.078, -4.298], [-2.078, 6.233, -4.298], [-4.156, 2.078, -2.695], [-4.156, 6.233, -2.695], [-4.156, 10.389, -2.695], [0.0, 2.078, -2.695], [0.0, 6.233, -2.695], [-4.156, 4.156, -1.348], [-4.156, 8.311, -1.348], [0.0, 0.0, -1.348], [0.0, 4.156, -1.348], [0.0, 8.311, -1.348], [-6.233, 4.156, 0.0], [-6.233, 8.311, 0.0], [2.078, 8.311, 0.0], [-2.078, 4.156, 0.0], [-2.078, 8.311, 0.0], [-2.078, 10.389, 1.603], [-6.233, 6.233, 1.603], [2.078, 6.233, 1.603], [-2.078, 2.078, 1.603], [-2.078, 6.233, 1.603], [-4.156, 2.078, 3.206], [-4.156, 6.233, 3.206], [-4.156, 10.389, 3.206], [0.0, 2.078, 3.206], [0.0, 6.233, 3.206], [-4.156, 4.156, 4.554], [-4.156, 8.311, 4.554], [0.0, 0.0, 4.554], [0.0, 4.156, 4.554], [0.0, 8.311, 4.554], [-6.219, 4.137, 5.906], [-6.233, 8.27, 5.9], [2.069, 8.265, 5.894], [-2.084, 4.245, 5.893], [-2.078, 8.31, 5.939], [-2.151, 2.111, 7.352], [-6.232, 6.194, 7.514], [2.037, 6.172, 7.501], [-2.067, 10.398, 7.541], [-2.054, 6.266, 7.607], [-0.137, 2.033, 8.969], [-4.177, 10.199, 9.086], [-4.095, 2.388, 9.094], [0.036, 6.27, 9.172], [-4.146, 6.305, 9.373], [0.112, 8.554, 10.171], [4.002, 8.186, 10.188], [-3.813, 8.437, 10.806], [-4.256, 4.211, 10.846], [-6.618, 6.627, 10.889], [2.053, 8.159, 11.748], [-6.56, 3.936, 11.77], [-1.618, 8.556, 11.9], [-0.053, 6.15, 12.045], [-5.628, 8.406, 12.722], [-0.519, 1.45, 12.749], [-2.636, 4.518, 12.766], [0.455, 9.775, 14.067], [-2.812, 7.335, 14.208], [3.094, 6.594, 14.237], [-6.07, 4.828, 14.39], [-0.228, 3.882, 14.421], [0.126, 6.838, 15.031], [-2.386, 10.204, 15.141], [-3.286, 4.278, 15.214], [-0.706, 1.038, 15.248], [-5.675, 7.721, 15.317], [-1.066, 8.564, 16.441], [-4.269, 6.116, 16.509], [1.432, 5.325, 16.506], [-1.921, 2.723, 16.504], [-3.546, 11.868, 16.553], [-4.848, 3.119, 17.635], [0.971, 2.317, 17.66], [-1.465, 5.636, 17.652], [-3.974, 8.993, 17.659], [1.806, 8.134, 17.663], [-3.62, 11.858, 18.943], [-1.967, 2.698, 18.906], [-4.449, 6.012, 18.894], [1.393, 5.218, 18.908], [-1.102, 8.522, 18.869], [-2.302, 10.212, 20.106], [-0.642, 1.109, 20.122], [-3.123, 4.424, 20.1], [-5.603, 7.751, 20.09], [0.2, 6.922, 20.112], [0.581, 9.796, 21.328], [-6.067, 4.809, 21.317], [-0.249, 3.985, 21.319], [-2.733, 7.299, 21.309], [3.07, 6.475, 21.332], [-2.356, 10.174, 22.518], [-0.7, 1.051, 22.531], [-3.198, 4.361, 22.507], [-5.679, 7.692, 22.505], [0.138, 6.872, 22.518], [-1.032, 8.584, 23.75], [-3.522, 11.902, 23.733], [-1.874, 2.774, 23.741], [-4.351, 6.081, 23.719], [1.45, 5.257, 23.728], [1.836, 8.136, 24.882], [-4.82, 3.136, 24.926], [1.016, 2.323, 24.87], [-1.468, 5.65, 24.888], [-3.977, 8.964, 24.87]]}}], "notes_on_the_results": {"notes": ["in cells 1 and 2 the two interfaces together are rich in the semiconductor's anions, as the search could choose among a face's endings and add atoms; a real contact with fewer to draw on could have another barrier", "at electron barriers under 0.08 eV the Fermi level is inside r²SCAN's own conduction band, whose electrons may hold the barrier up", "in 1 of its 2 cells the two crystals have mixed, so the interface isn't abrupt: the barrier there is that of the mixed layer found, and not of the contact's own crystal and face, and the interface energy includes the heat of that reaction, as far as this thin cell and short search let it go", "the search could add or remove atoms at the chemical potentials given, as if from a reservoir, and the interface energy includes what that gained; had the two crystals been their only source, with pure elements left over or the alloy's proportions shifted, the same cells would give 0.95 J/m², or less if those elements reacted in turn", "along (001) this ordered alloy is a stack of pure planes, and the search tried only three of each face's four endings, so which parent compound's layer meets the contact, and a surplus of up to a plane, may come from that limit or from only a slight preference"]}, "run_times": ["structure search with the learned potential PET-MAD, 2 runs (119 to 153 atoms): 562 to 723 s each on 16 vCPUs (AMD EPYC).", "r²SCAN relaxation in our DFT code, 2 runs (119 to 153 atoms): 382 to 683 s each on 16 vCPUs (AMD EPYC, Intel Xeon).", "r²SCAN single point in our DFT code (119 atoms): 1,015 s on 16 vCPUs (Intel Xeon).", "r²SCAN single point in our DFT code (153 atoms): 238 s on 60 vCPUs (AMD EPYC)."]}